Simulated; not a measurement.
{"formula": "RbSmGeSe4", "space_group": "P2_12_12_1", "property": "orbital make-up of the electronic states", "method": {"name": "r²SCAN+rVV10, with Löwdin's projections of the states", "program": "our DFT code", "known_error": "In our tests on 61 crystals, our DFT code and VASP agreed within 0.05 eV on a centre and 1 point on a share nine times in ten, but another choice of orbitals often changes a share by 10 to 60% of itself, and typically moves a centre by 0.1 eV, or by 0.3 for an early metal's d and 0.7 for a metal's p."}, "notes": ["Our DFT code projects the states on free atoms' orbitals, made orthogonal by Löwdin's method, and our own script averages over energy, so counts and shares are approximate.", "A shell's centre is the mean energy of the middle 80% of its filled states, over all its element's atoms, and its marks are the means around their 10% and 90% points. Its count includes its share of the bonds, so a formally empty shell has one too.", "Energies are from the valence-band top, and states are counted down to −17 eV. A shell may have gaps between its marks, so its centre is a mean and needn't be a level. Weight in a distant band can pull a mark far out, and the centre too.", "The shares of the highest filled and the lowest empty state are means over any states that are degenerate with them. Those within 0.3 eV can differ, since a flatter band nearby can outweigh that state.", "The rest of the states lies in shells that aren't named, such as most elements' outer s, or in no orbital, as between the atoms. Most metals' empty p shells aren't projected on, so their neighbours' counts and shares take in part of that weight.", "The d shell of Sm is wide enough to take in part of the neighbours' states, so its weight in the filled states can be too high.", "These states are calculated without spin–orbit coupling, which would split Rb 4p and Se 4p.", "The remaining notes are on the crystal's structure and ground state.", "Sm is calculated as trivalent, with its 4f electrons held in the core, so their moment and levels are left out. Its PAW file is pslibrary's, regenerated with an added f projector that was set by agreement with VASP.", "Sm's empty 4f level may really lie below the conduction band, and narrow the gap.", "The gap in r²SCAN+rVV10 is usually too narrow, unless a real 4f level lies inside it."], "structure": {"cell": {"a": 6.738, "b": 7.019, "c": 17.62}, "sites": [["Rb", "4a", 0.0159, 0.0067, 0.4695], ["Sm", "4a", 0.2075, 0.0185, 0.7251], ["Ge", "4a", 0.2107, 0.5159, 0.3379], ["Se", "4a", 0.0547, 0.2411, 0.8601], ["Se", "4a", 0.061, 0.0159, 0.0812], ["Se", "4a", 0.096, 0.7606, 0.8535], ["Se", "4a", 0.1029, 0.5781, 0.2135]], "relaxed_in": "r²SCAN+rVV10", "starting_structure": "a measured one from the Crystallography Open Database"}, "values": {"filled_shells": {"Rb 4p": {"electrons_per_atom": 6.0, "centre_eV": -10.55, "lower_mark_eV": -10.6, "upper_mark_eV": -10.5}, "Sm 5d": {"electrons_per_atom": 1.8, "centre_eV": null, "lower_mark_eV": null, "upper_mark_eV": -0.8}, "Ge 4s": {"electrons_per_atom": 1.2, "centre_eV": -9.42, "lower_mark_eV": -13.6, "upper_mark_eV": -6.9}, "Ge 4p": {"electrons_per_atom": 2.3, "centre_eV": null, "lower_mark_eV": null, "upper_mark_eV": -2.4}, "Se 4p": {"electrons_per_atom": 4.6, "centre_eV": -1.83, "lower_mark_eV": -4.3, "upper_mark_eV": -0.5}}, "shares_within_0.3_eV_of_the_valence_band_top_percent": {"Se 4p": 93, "Sm 5d": 4, "the rest": 2}, "shares_within_0.3_eV_of_the_conduction_band_bottom_percent": {"Sm 5d": 33, "Se 4p": 33, "Ge 4s": 26, "Ge 4p": 1, "the rest": 7}, "shares_of_the_highest_filled_state_percent": {"Se 4p": 92, "Sm 5d": 5, "the rest": 2}, "shares_of_the_lowest_empty_state_percent": {"Se 4p": 34, "Ge 4s": 31, "Sm 5d": 26, "the rest": 8}}, "ground_state": {"method": "r²SCAN+rVV10", "program": "our DFT code", "energy_above_hull_meV_per_atom": 0, "magnetic_order_without_4f_moments": "none"}, "notes_on_the_results": {"notes": ["Part of Sm 5d lies far down, among the s bands, which pull its lower mark down to −10.8 eV, and can pull its centre too, which comes out at −2.76 eV, so neither is given as a value.", "Part of Ge 4p lies far down, among the s bands, which pull its lower mark down to −12.3 eV, and can pull its centre too, which comes out at −5.51 eV, so neither is given as a value.", "The highest energy at which Rb 4p holds most of the states is −10.42 eV, and the next band begins 2.90 eV above that."]}, "run_times": {"this_property": ["Our DFT code, r²SCAN+rVV10 single point with density of states (28 atoms, 48 k-points, 288-point k-mesh for the density of states): 5.9 min on 16 vCPUs (AMD EPYC)."]}}